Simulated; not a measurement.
{"formula": "IrPdIn2", "space_group": "P4/mmm", "property": "plasma frequency and Fermi velocity", "method": {"name": "r²SCAN", "program": "The DFT code and BoltzTraP2 26.3.1", "known_error": "In our tests on 28 metals, its plasma frequencies missed the measured ones by 13% in the median and were mostly too high, most of all in the magnets Fe and FeSn, at 1.7 and 2.6 times the measured."}, "notes": ["BoltzTraP2 interpolated the bands from 276 irreducible k-points. The sums over the Fermi surface are at 300 K, without spin–orbit coupling. The plasma frequency is Drude's, unscreened. All electrons are taken to have one mean free path λ, which isn't calculated. Correlations that make electrons heavier are left out."], "values": {"plasma_frequency_eV": 6.05, "rms_fermi_velocity_1e5_m_per_s": 10.6, "resistivity_times_mean_free_path_1e-16_ohm_m2": 14.5, "lowest_plasma_frequency_eV": 5.44, "highest_plasma_frequency_eV": 7.11, "resistivity_times_mean_free_path_along_best_axis_1e-16_ohm_m2": 11.4, "resistivity_times_mean_free_path_along_worst_axis_1e-16_ohm_m2": 16.7}, "structure": {"cell": {"a": 3.072, "c": 7.245}, "sites": [["Ir", "1a", 0, 0, 0], ["Pd", "1b", 0, 0, 0.5], ["In", "2h", 0.5, 0.5, 0.2448]], "relaxed_in": "r²SCAN", "starting_structure": "a calculated one from the Alexandria database"}, "ground_state": {"method": "r²SCAN", "program": "dft", "energy_above_hull_meV_per_atom": 35, "magnetic_order": "none"}, "notes_on_the_results": {"notes": ["The plasma frequency is 5.44 eV in the ab plane and 7.11 along c, with a root mean square of 6.05. On their own k-mesh, these sums have 0.21 states per eV and atom at the Fermi level.", "The resistivity times λ is 16.7 × 10⁻¹⁶ Ω m² in the ab plane and 11.4 along c, with a harmonic mean of 14.5."]}, "run_times": {"this_property": ["r²SCAN single point with band energies, 3 runs (4 atoms, 648 k-points): from 12 s (bands at 320 k-points) to 15 s (bands at 276 k-points) on 4 vCPUs (AMD EPYC), summing to 40 s.", "BoltzTraP2, band interpolation and Boltzmann transport, 2 runs (4 atoms, 5 bands): 6 s (115 irreducible k-points) and 7 s (276 irreducible k-points) on 4 vCPUs (AMD EPYC).", "Together these used 3.5 vCPU-minutes."]}}